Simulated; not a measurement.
{"formula": "Ba8SbP3I4", "space_group": "R-3m", "property": "Bader charges", "method": {"name": "r²SCAN+rVV10, with Bader's analysis of the density", "program": "our DFT code", "known_error": "In our tests on over 100 crystals, our DFT code's and VASP's mean charges of an element differed by 0.01 e in the median, and by about 0.3 e at most, in perchlorates, where our DFT code's match a calculation with all the electrons."}, "notes": ["A Bader charge is not an oxidation state: in a salt it's usually smaller, and in an alloy it also counts how the atoms share the space.", "Our own script averages the atoms' charges, and gives any maximum of the density on a bond between two like atoms of a non-metal or metalloid to those atoms.", "The values leave out spin–orbit coupling.", "The remaining notes are on the crystal's structure and ground state.", "The gap in r²SCAN+rVV10 is typically 20 to 30% too narrow, by our tests.", "With spin–orbit coupling a gap in r²SCAN+rVV10 is usually too narrow, so it needn't be nearer the real one than the gap without."], "structure": {"cell": {"a": 9.619, "c": 24.729}, "sites": [["Ba", "6c", 0, 0, 0.2662], ["Ba", "18h", 0.1604, 0.8396, 0.598], ["Sb", "3a", 0, 0, 0], ["P", "9e", 0.5, 0, 0], ["I", "3b", 0, 0, 0.5], ["I", "9d", 0.5, 0, 0.5]], "relaxed_in": "r²SCAN+rVV10", "starting_structure": "a calculated one from the Alexandria database"}, "values": {"mean_charges_e": {"Ba": 1.36, "Sb": -1.81, "P": -1.91, "I": -0.82}, "mean_basin_volumes_Å3": {"Ba": 30.5, "Sb": 55.8, "P": 45.6, "I": 55.9}}, "ground_state": {"method": "r²SCAN+rVV10", "program": "our DFT code", "energy_above_hull_meV_per_atom": 11, "magnetic_order": "none"}, "run_times": {"this_property": ["Our DFT code, r²SCAN+rVV10 single point with Bader charges (16 atoms, 4×4×4 k-mesh): 78 s on 4 vCPUs (Intel Xeon)."]}}